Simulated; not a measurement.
{"formula": "La3AgSnS7", "space_group": "P6_3", "property": "large polarons", "method": {"name": "r²SCAN, by Fröhlich's model and Feynman's solution of it, from the band masses, the Born charges and the vibrations at Γ", "program": "dft", "known_error": "In our tests on six simple semiconductors and halides, the electrons' coupling lay within 20% of the value that follows from measurements in five (listed by Devreese, arXiv:cond-mat/0004497) and was half of it in CuCl (whose measured phonon we took from memory), and holes, edges of d or f bands and compounds of Pb, Bi or Po weren't tested."}, "notes": ["Spin–orbit coupling is left out. Where an edge is made of the levels of Sn, other than s levels, it can change that carrier's mass severalfold, and the other values change with the mass.", "Masses are in electron masses, at the polar phonons' energy from each band edge, and α is the Fröhlich coupling. The model leaves out short-range forces, which can trap a carrier whatever its α.", "Here k is in the reciprocal vectors of the cell that is given.", "The remaining notes are on the crystal's structure and ground state.", "r²SCAN puts Cu's and Ag's filled d levels too high, so such a compound's gap is typically 0.6 to 1.1 eV too narrow, and can close."], "structure": {"cell": {"a": 10.486, "c": 6.049}, "sites": [["Ag", "2a", 0, 0, 0], ["La", "6c", 0.1311, 0.359, 0.0654], ["Sn", "2b", "1/3", "2/3", 0.6435], ["S", "2b", "1/3", "2/3", 0.2541], ["S", "6c", 0.0953, 0.5788, 0.8108], ["S", "6c", 0.1003, 0.2664, 0.5392]], "relaxed_in": "r²SCAN", "starting_structure": "a calculated one from the Materials Project"}, "values": {"electron_frohlich_coupling": null, "electron_polaron_binding_meV": null, "electron_polaron_mass_m_e": null, "hole_frohlich_coupling": 2.05, "hole_polaron_binding_meV": 65, "hole_polaron_mass_m_e": 1.7, "mean_longitudinal_polar_phonon_meV": 31}, "ground_state": {"method": "r²SCAN", "program": "dft", "energy_above_hull_meV_per_atom": 0, "magnetic_order": "none"}, "notes_on_the_results": {"notes": ["ε∞ is 6.81 and ε₀ is 16.5, and 1/ε∞ − 1/ε₀, as a mean over directions, is 0.0860. The longitudinal polar modes that screen most lie between 23 and 44 meV.", "Electrons, at a point near k = (0, 0, 0.33): the conductivity mass is 1.3, and α uses ⟨√m⟩² = 1.4. Summed over the polar modes, α is 2.18, and with a mean phonon of 31 meV the length √(ħ/2mω) is 9.2 Å. The polaron is bound by 70.4 meV, and its mass is 2.2. With the band's anisotropy, the coupling is taken to add to the polaron's mass as α = 2.54 would in a round band. By direction and band, the masses run from about 0.69 to 2.3 or more, so one mass stands for them only roughly. None of these numbers for the electrons counts as a value, since in r²SCAN another valley at K, or a flat stretch of the band, lies within 0.05 eV of their edge, and the model leaves that out.", "Holes, at a point near k = (0, 0, 0.19): the conductivity mass is 1.1, and α uses ⟨√m⟩² = 1.2. Summed over the polar modes, α is 2.05, and with a mean phonon of 31 meV the length √(ħ/2mω) is 10.1 Å. The polaron is bound by 64.5 meV, and its mass is 1.7. By direction and band, the masses run from about 0.84 to 2.9 or more, so one mass stands for them only roughly."]}, "run_times": {"this_property": ["r²SCAN DFPT Γ-point phonons, permittivity and Born charges with their ground state (24 atoms, 45 k-points, further k-points of its own for the field's response): 3.5 min on 16 vCPUs (AMD EPYC).", "r²SCAN single point with band energies, 5 runs (24 atoms, 36 k-points): from 20 s (bands at 19 k-points) to 49 s (bands at 64 k-points) on 16 vCPUs (AMD EPYC), summing to 2.7 min.", "r²SCAN single point with band energies (24 atoms, 36 k-points, bands at 1 k-point): 30 s on 4 vCPUs (AMD EPYC).", "Together these used 1.7 vCPU-hours."]}}